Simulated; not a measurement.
{"formula": "CaSc2ZrO6", "space_group": "R3", "property": "elastic stiffness", "method": {"name": "r²SCAN, from the stresses under strains of about 1% with the atoms relaxed, at 0 K", "program": "dft", "known_error": "In our tests of r²SCAN on semiconductors and insulators without moments, the bulk modulus was typically 6% from the measured one (167 crystals), and the shear modulus 4%, mostly too high (57)."}, "notes": ["The constants are the independent ones, in Voigt's notation, with x along a and y in the plane of a and b.", "The first three moduli are a polycrystal's, as Hill's means of Reuss's and Voigt's bounds, and they give the sound speeds and the Debye temperature. The hydrostatic bulk modulus is a single crystal's, in the limit of zero pressure. The minimum conductivity is Cahill's estimate of what vibrations alone would carry in the same solid fully disordered, at high temperature, and isn't the crystal's.", "An elastically stable crystal can still have unstable vibrations.", "The remaining notes are on the crystal's structure and ground state.", "The gap in r²SCAN is typically 20 to 30% too narrow, by our tests."], "values": {"bulk_modulus_GPa": 162, "shear_modulus_GPa": 75.7, "young_modulus_GPa": 197, "poisson_ratio": 0.3, "elastically_stable": true, "elastic_constants_GPa": {"C11": 299, "C12": 145, "C13": 97.1, "C33": 220, "C44": 74.3, "C14": 10.0, "C15": 7.7}, "density_g_per_cm3": 4.21, "hydrostatic_bulk_modulus_GPa": 159, "bulk_modulus_bounds_GPa": [159, 166], "shear_modulus_bounds_GPa": [74.5, 77.0], "universal_anisotropy_index": 0.21, "bulk_over_shear_modulus": 2.15, "young_moduli_along_x_y_z_GPa": [211, 211, 177], "linear_compressibilities_along_x_y_z_per_TPa": [1.56, 1.56, 3.17], "longitudinal_sound_speed_km_per_s": 7.91, "transverse_sound_speed_km_per_s": 4.24, "mean_sound_speed_km_per_s": 4.74, "debye_temperature_K": 607, "minimum_lattice_thermal_conductivity_W_per_m_K": 1.7}, "structure": {"cell": {"a": 5.476, "c": 14.448}, "sites": [["Ca", "3a", 0, 0, 0], ["Sc", "3a", 0, 0, 0.2203], ["Sc", "3a", 0, 0, 0.7224], ["Zr", "3a", 0, 0, 0.5124], ["O", "9b", 0.0236, 0.3503, 0.7896], ["O", "9b", 0.0767, 0.7132, 0.2839]], "relaxed_in": "r²SCAN", "starting_structure": "a calculated one from the Alexandria database"}, "ground_state": {"method": "r²SCAN", "program": "dft", "energy_above_hull_meV_per_atom": 41, "magnetic_order": "none"}, "run_times": {"this_property": ["r²SCAN relaxation in a fixed cell for the elastic constants, 4 runs (10 atoms, 162 k-points): from 20 s (4 steps) to 38 s (5 steps) on 16 vCPUs (Intel Xeon), summing to 1.7 min."]}}